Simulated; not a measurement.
{"film": "amorphous In–Ga–Zn oxide (In:Ga:Zn = 4:2:3)", "defect": "none", "method": "Plane-wave PAW DFT in VASP 6.6.1, with the potentials In_d, Ga_d_GW, Zn, O and H, at 450 eV, in a periodic amorphous cell of about 72 metal atoms, made self-consistent at the one k-point (¼, ¼, ¼). Each run begins with a rough one in PBEsol, which in a charged cell gives a BRMIX warning, as it starts from neutral atoms. Every run is a single point at a structure that r²SCAN relaxed in our DFT code, in a cell that a learned potential had quenched. r²SCAN and LAK are meta-GGAs, and HSE06 is a screened hybrid. A quadrupole coupling, as NMR sees it, is C_Q = eQV_zz/h, where V_zz is the largest principal value in size of the electric field gradient at the nucleus, with the atoms at rest and no spin. η is that tensor's asymmetry, from 0 to 1, and near 1 the sign of C_Q means little. Q is 2.85783 for ²H, −25.58 for ¹⁷O, 772 for ¹¹⁵In, 107 for ⁷¹Ga and 122 for ⁶⁷Zn, in mb (Pyykkö, Mol. Phys. 116, 1328, 2018), the last good to 8%. The cores are frozen, so their polarisation is left out. Semicore r²SCAN frees the s and p shells under the metals' d shells, with their _sv_GW potentials at 520 eV. In, Ga and Zn count as bonded to O within 2.65, 2.35 and 2.5 Å, and to H within 2.45, 2.2 and 2.25, and H to O within 1.3.", "film's_making": "The film is modelled by 6 cubic, periodic and stoichiometric cells of 168 atoms, with no surface and no hydrogen of their own. A learned potential cooled each from a melt, at 10 K/ps from 1,900 to 700 K, at no pressure. 2 more of this film's cells were dropped for beginning to crystallise. r²SCAN relaxed the cells to zero pressure, though a cube keeps a shear stress of about 1 GPa, and aged them: it put a vacancy (neutral, and +2) or a proton at each O, or a hydride beside each metal atom, relaxed, undid that and relaxed again, and kept any form that was over 0.04 eV lower with no O–O or metal–metal bond. A wider search can still find lower ones. A sputtered or ALD film isn't made so, and its structure may differ.", "known_errors": "Against PySCF's r²SCAN with all electrons in 11 small molecules, the gradients at In, Ga and Zn were on average 10 to 12% too small with the usual potentials, and 2 to 4% with semicore ones, which free the next s and p shells. With either they were about 4% too small at O, and 3% too large at H. In four cells of amorphous InGaZnO₄, semicore potentials raised In's by 10%, Ga's by 9% and Zn's by 4%. No value here is corrected for that. In five defects' cells with the usual potentials, a cutoff of 600 eV or four k-points moved an element's in r²SCAN by under 1% on average. No larger cell was tried, and no second code has repeated a film.", "lab_check": "Against seven measured couplings of Zn, Ga and O in crystalline oxides and hydroxides, r²SCAN's median miss was 20%, which misses our bar of 15%, LAK's 20% and HSE06's 18%. r²SCAN's were 20 to 26% too small at three Ga, 43% at the one Zn, and up to 17% too large at three O. With semicore potentials, which we tried afterwards, its median miss was 18%. We found none at In or H, or in a film.", "series": "Quadrupole couplings: perfect cells of amorphous In–Ga–Zn oxide (In:Ga:Zn = 4:2:3)", "cell": {"name": "cell 5", "atoms": "In32 Ga16 Zn24 O96", "side_Å": 12.91, "film's_density_g/cm³": 6.04}, "¹¹⁵In": {"columns": "the atom (and its neighbours), its shortest and longest bonds in Å, C_Q in MHz in r²SCAN, LAK, HSE06 and semicore r²SCAN, and η in r²SCAN", "rows": ["0 (6 O) 2.12 2.23 -114 -112 -120 -119 0.20", "1 (5 O) 2.07 2.30 306 300 323 335 0.63", "2 (4 O) 1.97 2.14 -350 -348 -369 -367 0.48", "3 (5 O) 2.07 2.19 103 101 108 118 0.18", "4 (5 O) 1.99 2.31 -224 -222 -238 -234 0.56", "5 (5 O) 2.06 2.21 128 126 135 137 0.55", "6 (6 O) 2.13 2.35 -145 -145 -153 -158 0.74", "7 (6 O) 2.08 2.24 -230 -229 -243 -243 0.42", "8 (6 O) 2.16 2.25 -90 -87 -96 -105 0.89", "9 (5 O) 2.03 2.21 -219 -219 -229 -223 0.49", "10 (6 O) 2.06 2.44 -314 -312 -331 -328 0.93", "11 (6 O) 2.14 2.34 -168 -167 -177 -195 0.70", "12 (6 O) 2.10 2.32 -143 -141 -150 -168 0.27", "13 (6 O) 2.09 2.23 -175 -173 -185 -191 0.12", "14 (5 O) 2.09 2.24 162 161 169 191 0.73", "15 (6 O) 2.09 2.29 195 193 204 197 0.90", "16 (6 O) 2.06 2.57 -189 -189 -200 -202 0.82", "17 (5 O) 2.04 2.23 170 169 182 195 0.83", "18 (5 O) 2.06 2.29 -105 -104 -112 -115 0.21", "19 (6 O) 2.09 2.40 198 195 207 203 0.41", "20 (5 O) 2.05 2.19 186 183 198 210 0.81", "21 (5 O) 2.08 2.25 333 330 353 370 0.35", "22 (5 O) 2.03 2.22 302 299 319 336 0.81", "23 (6 O) 2.10 2.29 -157 -156 -166 -162 0.34", "24 (5 O) 2.08 2.21 -204 -204 -217 -219 0.76", "25 (6 O) 2.08 2.29 -258 -256 -271 -273 0.57", "26 (6 O) 2.09 2.28 171 170 181 191 0.33", "27 (6 O) 2.11 2.32 -134 -132 -139 -145 0.51", "28 (6 O) 2.10 2.32 -195 -193 -205 -211 0.82", "29 (5 O) 2.11 2.19 194 192 204 223 0.63", "30 (5 O) 2.02 2.23 -239 -236 -254 -250 0.82", "31 (5 O) 2.12 2.36 268 265 283 301 0.55"], "mean_size_of_C_Q_MHz": {"all": {"r²SCAN": 199, "LAK": 197, "HSE06": 210, "semicore r²SCAN": 216}, "the 15 with 5 O": {"r²SCAN": 210, "LAK": 207, "HSE06": 222, "semicore r²SCAN": 230}, "the 16 with 6 O": {"r²SCAN": 180, "LAK": 178, "HSE06": 189, "semicore r²SCAN": 193}}}, "⁷¹Ga": {"columns": "the atom (and its neighbours), its shortest and longest bonds in Å, C_Q in MHz in r²SCAN, LAK, HSE06 and semicore r²SCAN, and η in r²SCAN", "rows": ["32 (5 O) 1.89 2.10 8.6 8.6 8.8 9.8 0.96", "33 (4 O) 1.79 1.94 -23.4 -23.6 -24.6 -25.9 0.87", "34 (4 O) 1.80 1.86 10.0 10.0 10.4 11.0 0.37", "35 (5 O) 1.83 2.01 9.2 9.1 9.5 10.1 0.83", "36 (4 O) 1.82 1.90 -15.8 -15.9 -16.6 -17.6 0.94", "37 (5 O) 1.88 2.05 9.6 9.7 9.9 10.8 0.68", "38 (4 O) 1.78 1.91 -23.2 -23.2 -24.4 -25.0 0.93", "39 (4 O) 1.83 1.89 -13.5 -13.7 -14.0 -14.6 0.79", "40 (4 O) 1.83 1.91 -13.4 -13.5 -14.2 -14.8 0.28", "41 (4 O) 1.82 1.87 13.0 13.1 13.5 14.3 0.62", "42 (4 O) 1.82 1.90 16.3 16.2 17.0 17.1 0.55", "43 (4 O) 1.81 1.92 -19.5 -19.6 -20.4 -21.8 0.47", "44 (4 O) 1.84 1.96 14.4 14.5 14.8 15.2 0.21", "45 (4 O) 1.81 1.97 17.3 17.3 17.8 18.9 0.30", "46 (4 O) 1.83 1.87 -9.0 -8.9 -9.6 -9.7 0.78", "47 (4 O) 1.83 1.94 15.7 15.8 16.4 17.2 0.68"], "mean_size_of_C_Q_MHz": {"all": {"r²SCAN": 14.5, "LAK": 14.5, "HSE06": 15.1, "semicore r²SCAN": 15.9}, "the 13 with 4 O": {"r²SCAN": 15.7, "LAK": 15.8, "HSE06": 16.4, "semicore r²SCAN": 17.2}, "the 3 with 5 O": {"r²SCAN": 9.1, "LAK": 9.1, "HSE06": 9.4, "semicore r²SCAN": 10.2}}}, "⁶⁷Zn": {"columns": "the atom (and its neighbours), its shortest and longest bonds in Å, C_Q in MHz in r²SCAN, LAK, HSE06 and semicore r²SCAN, and η in r²SCAN", "rows": ["48 (4 O) 1.92 2.06 20.8 21.2 21.5 21.1 0.75", "49 (4 O) 1.91 2.12 27.9 28.6 28.5 28.1 0.62", "50 (5 O) 1.93 2.48 -18.1 -18.5 -18.4 -19.4 0.57", "51 (4 O) 1.96 2.03 -12.9 -13.1 -13.3 -14.2 0.65", "52 (4 O) 1.90 2.02 -15.2 -15.3 -15.8 -15.8 0.24", "53 (4 O) 1.94 2.00 -15.3 -15.5 -16.0 -16.8 0.22", "54 (4 O) 1.96 2.08 -19.5 -19.8 -20.2 -20.4 0.48", "55 (4 O) 1.91 2.08 -19.2 -19.5 -20.1 -20.0 0.42", "56 (4 O) 1.90 2.04 23.0 23.4 23.2 23.6 0.25", "57 (5 O) 2.00 2.26 21.0 21.5 21.2 22.3 0.28", "58 (4 O) 1.89 2.11 -21.1 -21.3 -22.0 -22.8 0.71", "59 (4 O) 1.95 2.06 -11.4 -11.7 -12.1 -11.0 0.58", "60 (5 O) 1.94 2.17 -9.6 -9.6 -9.9 -10.5 0.68", "61 (4 O) 1.90 2.09 -32.4 -32.7 -34.0 -33.1 0.66", "62 (4 O) 1.91 2.04 -18.5 -18.8 -19.3 -18.6 0.21", "63 (5 O) 1.94 2.20 -21.2 -21.5 -21.9 -21.6 0.08", "64 (4 O) 1.95 2.02 19.0 19.4 19.4 20.2 0.51", "65 (4 O) 1.87 2.29 -35.7 -36.0 -37.6 -37.5 0.65", "66 (4 O) 1.88 2.15 -29.3 -29.5 -31.0 -30.6 0.43", "67 (4 O) 1.95 2.01 28.9 29.4 29.3 30.1 0.46", "68 (4 O) 1.97 2.07 -10.1 -10.5 -10.6 -9.8 0.71", "69 (5 O) 1.90 2.46 -24.9 -25.3 -25.7 -25.2 0.73", "70 (4 O) 1.92 2.07 -24.3 -24.7 -25.5 -25.1 0.42", "71 (4 O) 1.95 2.04 16.1 16.5 16.4 17.1 0.62"], "mean_size_of_C_Q_MHz": {"all": {"r²SCAN": 20.6, "LAK": 21.0, "HSE06": 21.4, "semicore r²SCAN": 21.5}, "the 19 with 4 O": {"r²SCAN": 21.1, "LAK": 21.4, "HSE06": 21.9, "semicore r²SCAN": 21.9}, "the 5 with 5 O": {"r²SCAN": 19.0, "LAK": 19.3, "HSE06": 19.4, "semicore r²SCAN": 19.8}}}, "¹⁷O": {"columns": "the atom (and its neighbours), its shortest and longest bonds in Å, C_Q in MHz in r²SCAN, LAK, HSE06 and semicore r²SCAN, and η in r²SCAN", "rows": ["72 (In3) 2.07 2.17 4.44 4.16 4.65 4.43 0.30", "73 (In2Ga) 1.86 2.18 2.31 2.11 2.46 2.30 0.94", "74 (In3) 2.04 2.13 5.20 4.70 5.51 5.20 0.38", "75 (InGa2) 1.84 2.12 5.34 4.98 5.58 5.36 0.15", "76 (In2Zn2) 1.95 2.32 1.88 1.69 1.98 1.87 0.82", "77 (In2GaZn) 1.90 2.31 1.86 1.63 2.02 1.87 0.89", "78 (InGaZn2) 1.85 2.24 -2.40 -2.18 -2.52 -2.40 0.52", "79 (In3Zn) 2.16 2.32 3.71 3.42 3.96 3.72 0.67", "80 (In2Zn) 1.94 2.06 -5.43 -5.07 -5.76 -5.40 0.92", "81 (InGa2) 1.82 2.09 5.74 5.26 6.02 5.74 0.30", "82 (In2Zn) 1.91 2.12 5.03 4.59 5.32 5.04 0.54", "83 (In3) 2.12 2.21 3.81 3.59 3.94 3.80 0.78", "84 (In4) 2.09 2.28 -2.54 -2.42 -2.70 -2.53 0.64", "85 (InGa2) 1.91 2.14 3.82 3.59 3.98 3.81 0.46", "86 (In4) 2.15 2.36 2.66 2.47 2.83 2.66 0.37", "87 (In2Zn) 1.88 2.14 4.89 4.48 5.15 4.90 0.51", "88 (InGa2) 1.85 2.19 4.77 4.46 4.95 4.79 0.20", "89 (In3Ga) 1.95 2.21 -2.40 -2.31 -2.47 -2.40 0.53", "90 (In3Zn) 2.01 2.24 1.98 1.81 2.06 1.96 0.40", "91 (In3Zn) 1.95 2.25 -1.45 -1.46 1.47 -1.44 0.92", "92 (In2Zn2) 1.98 2.23 2.15 -2.00 -2.24 -2.13 1.00", "93 (GaZn3) 1.96 2.10 2.96 2.84 3.00 2.95 0.17", "94 (In2Zn2) 1.91 2.28 2.13 2.08 2.13 2.11 0.56", "95 (In2Zn2) 1.92 2.27 3.56 3.43 3.68 3.57 0.61", "96 (In2Ga) 1.85 2.14 4.85 4.55 5.05 4.85 0.27", "97 (In2Ga2Zn) 1.83 2.57 -2.49 -2.42 -2.58 -2.51 0.55", "98 (In2Ga) 1.86 2.13 4.91 4.54 5.18 4.93 0.25", "99 (InGaZn2) 1.97 2.23 1.31 1.25 1.37 1.33 0.91", "100 (In2Ga2) 1.88 2.44 4.67 4.55 4.72 4.66 0.57", "101 (In4) 2.09 2.22 2.54 2.37 2.63 2.52 0.55", "102 (In3Zn) 2.06 2.21 -1.98 -1.89 -2.04 -1.97 0.05", "103 (In3) 1.97 2.16 -4.06 -3.71 -4.32 -4.05 0.86", "104 (InGa2) 1.92 2.17 3.94 3.73 4.09 3.94 0.34", "105 (In2Zn2) 2.04 2.18 2.48 2.35 2.63 2.48 0.67", "106 (GaZn2) 1.83 2.00 4.23 3.92 4.35 4.22 0.24", "107 (InGaZn2) 1.84 2.27 -4.53 -4.39 -4.62 -4.52 0.53", "108 (InGaZn2) 1.92 2.10 1.45 1.46 -1.53 1.44 0.94", "109 (GaZn2) 1.81 1.94 4.57 4.23 4.75 4.57 0.87", "110 (InGaZn2) 1.88 2.18 -2.82 -2.74 -2.90 -2.83 0.19", "111 (In2Ga) 1.79 2.17 5.49 5.08 5.72 5.50 0.81", "112 (InZn3) 2.00 2.08 -2.02 -1.88 -2.16 -2.01 0.84", "113 (In2Zn2) 2.00 2.19 2.49 2.34 2.63 2.50 0.54", "114 (In3Zn) 2.00 2.23 -2.40 -2.29 2.44 -2.39 0.97", "115 (In2Ga) 1.88 2.22 5.18 4.78 5.45 5.20 0.23", "116 (In2Ga) 1.83 2.14 3.78 3.52 3.98 3.78 0.29", "117 (In2GaZn) 1.85 2.21 2.49 2.39 2.58 2.48 0.77", "118 (InGaZn) 1.80 2.05 3.42 3.17 3.59 3.42 0.82", "119 (GaZn2) 1.82 1.98 6.16 5.78 6.30 6.16 0.31", "120 (InZn3) 1.96 2.20 1.45 1.43 1.46 1.43 0.89", "121 (In3) 2.06 2.25 -3.19 -2.94 -3.42 -3.19 0.85", "122 (InGaZn) 1.82 2.11 6.12 5.73 6.30 6.11 0.11", "123 (In2Ga) 1.84 2.12 4.75 4.42 4.98 4.75 0.41", "124 (In3Zn) 1.94 2.27 -1.84 -1.73 -1.87 -1.82 0.20", "125 (In3) 2.08 2.09 4.95 4.59 5.21 4.93 0.72", "126 (InGaZn) 1.89 2.10 4.98 4.64 5.20 4.98 0.83", "127 (Ga2Zn2) 1.91 2.04 -2.29 -2.19 -2.39 -2.31 0.40", "128 (In2GaZn) 1.87 2.19 -3.09 -2.95 -3.20 -3.09 0.37", "129 (In3Zn) 2.00 2.32 3.11 2.94 3.28 3.10 0.25", "130 (InGaZn2) 1.85 2.28 2.75 2.64 2.87 2.75 0.29", "131 (GaZn3) 1.82 2.46 -3.89 -3.70 -4.06 -3.90 0.58", "132 (In2Ga2) 1.84 2.43 -2.59 -2.45 -2.70 -2.59 0.62", "133 (In2Ga) 1.81 2.12 4.70 4.35 4.96 4.70 0.16", "134 (In2Zn2) 1.90 2.35 1.11 1.12 1.19 1.12 0.58", "135 (In4) 2.08 2.24 2.06 1.94 2.15 2.03 0.42", "136 (In2Zn2) 2.01 2.17 3.24 3.01 3.41 3.22 0.34", "137 (GaZn2) 1.83 2.04 -4.31 -4.11 -4.48 -4.32 0.84", "138 (InGa2) 1.84 2.34 5.41 5.02 5.63 5.43 0.41", "139 (In2Zn2) 1.91 2.26 1.93 1.73 2.09 1.94 0.74", "140 (Zn4) 1.91 2.15 2.42 -2.22 2.56 2.42 0.94", "141 (In2GaZn) 1.96 2.32 2.96 2.74 3.10 2.97 0.57", "142 (In2GaZn) 1.92 2.29 3.69 3.52 3.86 3.69 0.34", "143 (GaZn2) 1.78 1.97 3.90 3.66 4.03 3.89 0.94", "144 (InGa2) 1.84 2.10 4.92 4.55 5.14 4.93 0.20", "145 (In2GaZn) 1.85 2.25 -2.01 -1.90 -2.12 -2.02 0.52", "146 (In3Ga) 1.88 2.24 0.87 0.84 -0.91 0.87 0.94", "147 (In3Zn) 2.08 2.25 2.06 1.92 2.16 2.06 0.66", "148 (In3Zn) 2.06 2.20 -1.05 -0.97 -1.17 -1.05 0.35", "149 (In2Ga) 1.83 2.18 4.31 4.07 4.49 4.33 0.66", "150 (In3Zn) 1.92 2.22 2.38 2.27 2.45 2.36 0.88", "151 (In2Zn) 1.96 2.08 3.74 3.39 3.93 3.74 0.50", "152 (GaZn2) 1.83 1.96 5.03 4.80 5.14 5.03 0.15", "153 (In4) 2.11 2.29 -2.17 -2.03 -2.29 -2.16 0.52", "154 (InGaZn) 1.85 2.16 4.63 4.32 4.80 4.63 0.82", "155 (In2Zn) 1.93 2.07 3.51 3.25 3.74 3.50 0.92", "156 (In2Ga) 1.84 2.18 5.74 5.36 5.97 5.74 0.07", "157 (In3Zn) 2.06 2.29 -2.39 -2.28 -2.45 -2.38 0.91", "158 (InGaZn) 1.83 2.19 4.68 4.31 4.91 4.69 0.65", "159 (In2Zn2) 1.94 2.23 -1.52 -1.48 -1.53 -1.53 0.63", "160 (InGa2) 1.88 2.11 4.56 4.20 4.82 4.57 0.66", "161 (In2Zn2) 1.94 2.21 -2.59 -2.52 -2.64 -2.58 0.59", "162 (InGa2Zn) 1.96 2.40 -2.16 -2.09 -2.24 -2.17 0.71", "163 (Ga2Zn) 1.84 2.03 3.47 3.23 3.58 3.48 0.44", "164 (GaZn3) 1.97 2.11 4.35 4.08 4.48 4.34 0.21", "165 (In2GaZn) 1.90 2.30 -2.33 -2.22 -2.50 -2.35 0.89", "166 (In2Zn) 1.87 2.13 4.15 3.85 4.36 4.15 0.40", "167 (In2Zn2) 2.03 2.20 -1.82 -1.70 -1.96 -1.81 0.49"], "mean_size_of_C_Q_MHz": {"all": {"r²SCAN": 3.37, "LAK": 3.16, "HSE06": 3.52, "semicore r²SCAN": 3.37}, "the 42 with 3 metals": {"r²SCAN": 4.58, "LAK": 4.26, "HSE06": 4.79, "semicore r²SCAN": 4.58}, "the 53 with 4 metals": {"r²SCAN": 2.43, "LAK": 2.31, "HSE06": 2.54, "semicore r²SCAN": 2.43}}}, "run_times": ["r²SCAN ground state, with core levels and field gradients, in VASP (168 atoms): 657 s on 16 vCPUs (AMD EPYC).", "LAK ground state, with core levels and field gradients, in VASP (168 atoms): 897 s on 16 vCPUs (AMD EPYC).", "HSE06 ground state, with core levels and field gradients, in VASP (168 atoms): 3,094 s on 16 vCPUs (Intel Xeon).", "semicore r²SCAN ground state, with core levels and field gradients, in VASP (168 atoms): 2,998 s on 16 vCPUs (AMD EPYC)."]}